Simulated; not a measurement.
{"formula": "LaFeIn2", "space_group": "Cmcm", "property": "relaxed structure and formation energy", "method": {"name": "r²SCAN", "program": "dft", "known_error": "On magnetic metals in our tests, it missed measured formation enthalpies by 0.08 eV per atom and volumes by 2% on average. Its competing phases and elements may have used any of our builds. Put on one zero, their energies agreed within 0.13 meV per atom in nine of ten, but about one magnetic run in fifty ended in another state."}, "notes": ["A learned potential took the relaxation's first steps, and DFT finished it. No distortion of lower symmetry was looked for, except any that an order of spins or orbitals brings, so the crystal may be unstable against one.", "The hull is built from a list of measured and predicted phases of these elements, in the same method. Most of those were relaxed by a learned potential and then loosely by DFT, which in a few left the potential's cell as it was.", "In our tests the cohesive energies of 22 transition metals missed by 0.4 eV per atom on average, and a compound carries its elements' errors in proportion.", "The states at the Fermi level are averaged over about 0.1 eV.", "The formation energy is relative to double hcp La, ferromagnetic bcc Fe and tetragonal In.", "Our list of phases has no other structure of this formula, so none was compared.", "r²SCAN puts the magnetic metals Cr, Fe and Co too low in energy beside many of their compounds, so one that has been made can seem unstable, most of all where that element is among its competing phases. In our tests, the formation energies of CoSb, Co₂P, Zr₂Co, HfCo₂, FeGe, FeSi and Cr₃Si lay about 0.1 to 0.2 eV per atom above measured ones, but those of Pt's alloys with Cr or Fe (CrPt₃, FePt, FePt₃ and Fe₃Pt) lay about as far below.", "r²SCAN can give a metal moments that are too large, or that the real one lacks, and can choose the wrong order."], "structure": {"cell": {"a": 4.434, "b": 11.384, "c": 7.614}, "sites": [["La", "4c", 0, 0.0655, 0.25], ["Fe", "4c", 0, 0.79, 0.25], ["In", "8f", 0, 0.352, 0.0524]], "relaxed_in": "r²SCAN", "before_relaxation": {"source": "a guess, made by putting other elements into a known structure and scaling its cell", "space_group": "Cmcm", "cell": {"a": 4.497, "b": 10.86, "c": 7.608}, "sites": [["La", "4c", 0, 0.0686, 0.25], ["Fe", "4c", 0, 0.7876, 0.25], ["In", "8f", 0, 0.3571, 0.0498]]}}, "values": {"formation_energy_eV_per_atom": -0.262, "energy_above_hull_meV_per_atom": 241, "cohesive_energy_eV_per_atom": 3.61, "band_gap_eV": 0.0, "states_at_fermi_level_per_eV_per_atom": 0.48, "unenhanced_sommerfeld_coefficient_mJ_per_K2_per_mol_of_atoms": 1.14, "density_g_per_cm3": 7.33, "volume_Å3_per_atom": 24.02, "magnetic_order": "antiferromagnetic", "kind_of_order_is_decided_in_this_method": true, "net_moment_μB_per_formula_unit": 0.0, "dimensions_of_bonding": 3, "is_polar": false, "nearest_neighbours_Å": {"Fe–In": 2.77, "La–Fe": 3.14}, "neighbours": {"La": "3 Fe (1 at 3.14 and 2 at 3.38 Å) and 10 In (4 at 3.33, 2 at 3.59 and 4 at 3.62 Å)", "Fe": "6 In (4 at 2.77 and 2 at 2.81 Å) and 3 La (1 at 3.14 and 2 at 3.38 Å)", "In": "3 Fe (2 at 2.77 and 1 at 2.81 Å), 4 In (1 at 3.01, 2 at 3.31 and 1 at 3.46 Å) and 5 La (2 at 3.33, 1 at 3.59 and 2 at 3.62 Å)"}, "lowest_mixture_of_other_formulas": [{"formula": "LaIn2", "space_group": "Imma", "share_of_atoms": 0.75, "formation_energy_eV_per_atom": -0.67, "structure_is_from": "the Materials Project"}, {"formula": "Fe", "share_of_atoms": 0.25}], "energy_above_that_mixture_meV_per_atom": 241}, "run_times": {"relaxation_and_ground_state": ["The learned potential PET-OMat, first guess at the structure, which DFT may not use (8 atoms): 8 s on 4 vCPUs (AMD EPYC).", "r²SCAN single point, 6 runs (8 atoms): from 12 s (240 k-points, light settings) to 45 s (240 k-points, spin-polarised, light settings) on 4 vCPUs (AMD EPYC), summing to 2.5 min.", "r²SCAN single point, 9 runs (spin-polarised): from 12 s to 27 s (both of those: 16 atoms, 120 k-points, light settings) on 16 vCPUs (AMD EPYC), summing to 2.9 min.", "r²SCAN relaxation, 3 runs (spin-polarised): from 22 s (8 atoms, 240 k-points, 7 steps) to 44 s (16 atoms, 270 k-points, 5 steps) on 16 vCPUs (AMD EPYC), summing to 95 s.", "r²SCAN single point with band energies (16 atoms, 270 k-points, bands at 126 k-points, spin-polarised): 70 s on 16 vCPUs (AMD EPYC).", "Together these used 1.7 vCPU-hours."]}}